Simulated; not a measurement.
{"formula": "Y6Ni2Pt", "space_group": "Immm", "property": "plasma frequency and Fermi velocity", "method": {"name": "r²SCAN", "program": "The DFT code and BoltzTraP2 26.3.1", "known_error": "In our tests on 28 metals, its plasma frequencies missed the measured ones by 13% in the median and were mostly too high, most of all in the magnets Fe and FeSn, at 1.7 and 2.6 times the measured."}, "notes": ["BoltzTraP2 interpolated the bands from 1530 irreducible k-points. The sums over the Fermi surface are at 300 K, without spin–orbit coupling. The plasma frequency is Drude's, unscreened. All electrons are taken to have one mean free path λ, which isn't calculated. Correlations that make electrons heavier are left out."], "structure": {"cell": {"a": 9.399, "b": 9.577, "c": 9.58}, "sites": [["Y", "8l", 0, 0.315, 0.2508], ["Y", "8m", 0.1898, 0, 0.17], ["Y", "8n", 0.2691, 0.3242, 0], ["Ni", "4g", 0, 0.1599, 0], ["Ni", "4i", 0, 0, 0.3832], ["Pt", "2b", 0, 0.5, 0.5], ["Pt", "2d", 0.5, 0, 0.5]], "relaxed_in": "r²SCAN", "starting_structure": "a calculated one from the Alexandria database"}, "values": {"plasma_frequency_eV": 1.58, "rms_fermi_velocity_1e5_m_per_s": 1.76, "resistivity_times_mean_free_path_1e-16_ohm_m2": 38.3, "lowest_plasma_frequency_eV": 1.26, "highest_plasma_frequency_eV": 1.85, "resistivity_times_mean_free_path_along_best_axis_1e-16_ohm_m2": 28.5, "resistivity_times_mean_free_path_along_worst_axis_1e-16_ohm_m2": 62.1}, "ground_state": {"method": "r²SCAN", "program": "dft", "energy_above_hull_meV_per_atom": 35, "magnetic_order": "none"}, "notes_on_the_results": {"notes": ["The plasma frequency is 1.85 eV along c, 1.57 along a and 1.26 along b, with a root mean square of 1.58. On their own k-mesh, these sums have 0.74 states per eV and atom at the Fermi level.", "The resistivity times λ is 28.5 × 10⁻¹⁶ Ω m² along c, 36.9 along a and 62.1 along b, with a harmonic mean of 38.3."]}, "run_times": {"this_property": ["r²SCAN single point with band energies, 10 runs (18 atoms, 96 k-points): from 13 s (bands at 38 k-points) to 87 s (bands at 765 k-points) on 16 vCPUs (AMD EPYC), summing to 7.7 min.", "BoltzTraP2, band interpolation and Boltzmann transport, 5 runs (18 atoms, 10 bands): from 3 s (38 irreducible k-points) to 14 s (1,530 irreducible k-points) on 4 vCPUs (Intel Xeon), summing to 29 s.", "Together these used 2.1 vCPU-hours."]}}